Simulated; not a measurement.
{"material": "amorphous Si₀.₉Ba₀.₁O₁.₉ on InAlAs₂", "family": "amorphous insulators on silicon, germanium and other cubic channels", "design": {"channel": "InAlAs2", "host": "Si", "guest": "Ba", "share": 0.1, "nitrogen": 0}, "what": "band alignment of amorphous Si₀.₉Ba₀.₁O₁.₉ and InAlAs₂(001), as the mean of 10 stacks", "method": "A stack is periodic, with two abrupt interfaces on InAlAs₂(001), and has no native oxide, interlayer, hydrogen or fixed charge. Both of the channel's faces end in Al and In. The insulator has just enough extra anions to take the electrons of the faces' cut bonds. The channel is an unstrained, ordered cell of eight atoms, and not a random alloy. The insulator was melted and quenched between the faces by the learned potential PET-MAD, with every mass set to 25 u, under restraints that keep the channel whole, its back bonds free of anions, the anions apart and the film unpolarised. Then r²SCAN relaxed it for up to about eight steps at one k-point, with the channel's inner planes held, and lined up the two sides by the potentials at their atoms. The insulator's edges are medians over 6 cells of the glass alone, which PET-MAD quenched and r²SCAN relaxed. They are from PBE0 with 1/ε∞ of exact exchange, in one snapshot of PET-MAD's zero-point and 300 K vibrations. The channel's edges are HSE06's at r²SCAN's lattice, with the valence edge raised as spin–orbit coupling raises r²SCAN's. The code is our DFT code, but for the channel's lattice and spin–orbit shift and the glass's ε∞, which are VASP's. The optical permittivity is from r²SCAN in VASP.", "check_against_measurements": {"summary": "This method failed its check, against internal photoemission from one group on 12 channels and photoemission from seven groups on silicon. Between channels, a change in the insulator's conduction edge over the channel's valence edge was 0.68 eV off (root mean square), where 0.5 was allowed and predicting no change gives 0.70. A change of insulator was 0.69 eV off for electrons, against 0.64, and 0.87 for holes, against 0.92. Without silica, both were about twice as far off as predicting no change. Against internal photoemission, the conduction edges of insulators other than silica lay 0.5 eV too low on silicon, on average, and 0.5 eV too high on germanium. Barriers for holes were 0.7 eV too high on average, and Al₂O₃'s and HfO₂'s on silicon 0.9 to 2.3 eV too high. Nine of the alloy channels weren't compared, SiGe among them. The channel's gap, which the barrier for electrons subtracts, is unchecked, as are the density, the permittivity and the bonds.", "properties": {}}, "caveats": ["The potential feels no long-range field, and it sets where the ions near the interface end up, and so the interface's dipole. Melting eight pairs again in r²SCAN moved their mean barriers by up to 0.7 eV, and the standard errors leave that out.", "A stack has a gap if r²SCAN gives it over 0.3 eV at its one k-point. The others are averaged in, and the mean is unsound if they are the majority.", "By our own rule, a cell is partly crystallised if its cations' strongest Bragg peak is over half a perfect crystal's. Glassy ones have 0.15 to 0.4 of it, and some lie between.", "The hybrid's gaps of these glasses can miss those of real films by about 2 eV either way. Silica's is 9.9 eV against a measured 8.9 (Afanas'ev and Stesmans, 2000)."], "percent_of_stacks_with_a_gap": 100.0, "channel_gap_ev": 1.361, "values": {"electron_barrier_ev": 3.029, "hole_barrier_ev": 3.888, "insulator_gap_ev": 8.278, "density_g_cm3": 2.649, "optical_permittivity": 2.272}, "standard_errors_of_sampling": {"electron_barrier_ev": 0.191, "hole_barrier_ev": 0.176, "insulator_gap_ev": 0.115, "density_g_cm3": 0.033, "optical_permittivity": 0.02}, "standard_deviation_between_stacks_ev": 0.5, "with_the_glass_edges_from": {"r2scan": {"electron_barrier_ev": 1.989, "hole_barrier_ev": 1.539}, "hse06": {"electron_barrier_ev": 2.217, "hole_barrier_ev": 2.379}, "dielectric_dependent_pbe0_at_rest": {"electron_barrier_ev": 3.18, "hole_barrier_ev": 4.009}}, "partly_crystallised_but_counted_with_the_rest": {"stacks": "0 of 10", "cells_of_the_glass": "0 of 6"}, "definitions": "The barrier for holes is the channel's valence edge less the insulator's, and that for electrons is the insulator's conduction edge less the channel's. By our own rule, the glass's valence edge passes over one filled level for every 20 anions, which in oxides usually puts it 0.2 to 0.7 eV under the highest, and with nitrogen can put it further. Its conduction edge passes over up to as many empty levels that are spread over fewer than ten atoms.", "run_times": ["r²SCAN and HSE06 on the channel's crystal in our DFT code (8 atoms): 322 s on 16 vCPUs (Intel Xeon).", "melt, quench and vibrations of the glass with PET-MAD, 6 runs (113 atoms): 2,093 to 2,197 s each on 4 vCPUs (AMD EPYC).", "r²SCAN relaxation of the glass in our DFT code, 6 runs (113 atoms): 228 to 357 s each on 16 vCPUs (AMD EPYC, Intel Xeon).", "levels of the glass in our DFT code, once with HSE06 and twice with dielectric-dependent PBE0, 6 runs (113 atoms): 229 to 503 s each on 16 vCPUs (AMD EPYC, Intel Xeon).", "melt and quench of the insulator on the channel with PET-MAD, 10 runs (254 atoms): 744 to 1,403 s each on 16 vCPUs (AMD EPYC, Intel Xeon).", "r²SCAN relaxation of the stack in our DFT code, 10 runs (254 atoms): 277 to 635 s each on 16 vCPUs (AMD EPYC, Intel Xeon)."]}